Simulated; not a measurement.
{"property": "adsorption energy", "adsorbate": "SnCl4", "adsorbate_name": "tin tetrachloride", "adsorbate_formula": "Cl4Sn", "surface": "bare TiN(100)", "series": ["Adsorption of the compounds MCl4 on bare TiN(100), changing the central atom M", "Adsorption of SnCl4 on the metals, nitrides and oxides that meet in selective deposition, changing the surface"], "definition": "The energy of the slab with one adsorbate, less those of the relaxed clean slab and the free adsorbate, so that a negative one means binding. It has no zero-point, thermal or spin–orbit term.", "method": "Plane-wave PAW DFT, with a dipole correction and Gaussian smearing of 0.2 eV, extrapolated to none. r²SCAN+rVV10 relaxed the slabs at a cutoff of 570 eV with a shifted 2×2 mesh, and their energies are single points with a Γ-centred 3×3 mesh. rev-vdW-DF2 and vdW-DF2 each relaxed the lowest structure and its references again, with no search of its own (so a looser form may be lower in it) and with the slab scaled to its own lattice, at 510 eV (570 for vdW-DF2). The free adsorbate is in a box, at Γ with 0.01 eV of smearing. The DFT code's cutoffs are the middle of a smooth edge, and its single points have its search for lower electronic states. The slab's runs have no spin.", "slab": "The slab was cut from the bulk crystal, with 4 atomic layers. The lowest 2 are held at the bulk's places. Its cell has 52 Ti and 52 N, and one adsorbate on one side, which is 0.86 per nm².", "search": "The learned potential PET-MAD with D3 and another learned potential proposed poses from 208 starts and 48 further moves. DFT took a few steps in 4 trials, and went on to relax 2. The search was for the whole molecule, and didn't look for its reactions, whose products may lie much lower. Starts were put in contact, so a barrier may lie between the gas and a structure here.", "known_errors": "Against 5 measured energies of small molecules on RuO₂, IrO₂ and TiN, r²SCAN+rVV10 failed our check. It missed them by 0.47 eV on average (41% of their mean), mostly binding too strongly. The other methods' errors in the energies were 31% in rev-vdW-DF2, 17% in vdW-DF2 and 36% in RPBE. None of those adsorbates had Cl or Sn. Against the RPA on its own structures, on Cu, Ru, Mo and TiN, r²SCAN+rVV10 bound molecules more strongly by 0.42 eV on average (44%, in 38 cases), and atoms and radicals by 0.45 eV (12%, in 17). rev-vdW-DF2 did so by 21% and 13%. In 70 random cases, two searches that were at least as thorough as this one differed by over 0.05 eV in five (by up to 1.2 eV, or about 50%), and in a sixth only one of them found a minimum with the molecule whole. So a lower structure is missed in a few per cent or more. In 25 cases, 1.3 to 2 times the area moved the energy by 0.02 eV on average (1%), and 0.19 at most. On ten metallic faces two more held layers moved CO's and O's energies by 0.06 eV on average (2%), and by 0.13 at most. ", "adsorption_energy_eV": {"r²SCAN+rVV10": -5.28, "rev-vdW-DF2": -4.91, "vdW-DF2": -5.21}, "agreement": "The 3 functionals agree on the sign. They span 0.37 eV, or 7% of r²SCAN+rVV10's value.", "log10_of_the_desorption_rate_per_s": {"about": "Only an estimate, which takes the binding energy for the barrier. Its prefactor of 1e16 per second is assumed, and could be off by two or three powers of ten. Each 0.1 eV of error in the energy is about another, and r²SCAN+rVV10 mostly binds too strongly, so the true rate is probably higher, and may lie outside the range. A reaction may come first.", "150 °C": {"r²SCAN+rVV10": -47, "range_over_the_functionals": [-47, -42]}, "300 °C": {"r²SCAN+rVV10": -30, "range_over_the_functionals": [-30, -27]}}, "in_r²SCAN+rVV10": {"geometry": {"about": "A bond here is a distance within 0.4 Å of the sum of two covalent radii, or 0.3 Å with H.", "binding": "4 of its Cl are each bonded to 1 Ti of the surface.", "bonds_to_the_surface": {"adsorbate Cl (which had bonds to 1 Sn) to surface Ti (which had 5 N among its neighbours)": {"ang": [2.51, 2.51, 2.51, 2.51], "bond_index_ICOBI": [0.39, 0.39, 0.39, 0.39]}}, "height_of_its_lowest_Cl_over_the_outermost_N_and_Ti_ang": 2.55, "its_most_changed_bonds_free_and_adsorbed_ang": {"Sn–Cl": [[2.295, 2.644], [2.295, 2.644], [2.295, 2.643], [2.295, 2.643]]}, "largest_move_in_the_slab_but_for_H_ang": {"Ti": 0.13}, "shortest_distance_to_its_periodic_images_ang": 6.12}, "parts_of_the_energy_eV": {"straining_the_slab": 0.75, "straining_the_adsorbate": 4.45, "between_its_periodic_images_without_the_slab": 0.01, "joining_the_two_in_those_shapes": -10.49}, "rVV10's_term_within_the_whole_eV": -0.63, "bader_charges_e": {"net_on_the_adsorbate's_atoms": -1.49, "at_its_closest_bonds_before_and_after": {"adsorbate Cl (which had bonds to 1 Sn)": [-0.52, -0.69], "surface Ti (which had 5 N among its neighbours)": [1.84, 1.91]}}, "dipole_of_the_free_adsorbate_debye": 0.0, "work_function_clean_and_covered_eV": [2.78, 3.9], "d_band_centre_of_the_clean_site_from_the_fermi_level_eV": {"Ti": 0.83}, "vibrations": {"about": "Harmonic and unscaled. The slab is fixed but for atoms bonded to the adsorbate (unless 6.5 or more times as heavy as their partner), so some modes are partly the slab's. The zero-point change is with all of it fixed. The adsorbed list has only modes with over 12% of their kinetic energy on the adsorbate. Modes against the surface are rough, and those under 100 cm⁻¹ aren't listed.", "free_per_cm": [398, 396, 396, 359, 123, 122, 122], "adsorbed_per_cm": [313, 252, 207, 198, 198, 178, 174, 174, 152, 143, 122, 122], "change_of_zero_point_energy_on_adsorption_eV": 0.01}, "other_relaxed_structures": [{"binding": "4 of its Cl are each bonded to 1 Ti of the surface; its Sn is bonded to 1 Ti of the surface.", "closest_bonds": ["adsorbate Cl (which had bonds to 1 Sn) to surface Ti (which had 5 N among its neighbours), 2.42 Å", "adsorbate Cl (which had bonds to 1 Sn) to surface Ti (which had 5 N among its neighbours), 2.42 Å"], "energy_from_the_same_zero_eV": -5.14}], "structure": {"about": "In Å, from the slab's nearest atom, with z along the outward normal.", "cell_ang": [[10.77, 0.0, 0.0], [0.0, 10.77, 0.0], [0.0, 0.0, 27.0]], "adsorbate": ["Sn 0.42 -2.08 3.59", "Cl 0.89 -4.44 2.49", "Cl -1.94 -2.55 2.49", "Cl 2.78 -1.61 2.49", "Cl -0.05 0.28 2.49"], "nearest_atoms_of_the_slab": ["Ti 0.00 0.00 0.00", "Ti -1.67 -2.49 0.00", "Ti 2.50 -1.66 0.00", "Ti 0.83 -4.16 0.00", "N 4.58 -1.25 -0.03", "N -0.42 2.08 -0.03", "N 1.25 -6.24 -0.03", "N -3.75 -2.91 -0.03", "N 2.08 0.42 -0.04", "N -2.08 -0.41 -0.04", "N 2.92 -3.75 -0.04", "N -1.25 -4.58 -0.04", "N 0.41 -2.08 0.03", "Ti 1.66 2.47 -0.13", "Ti 3.31 -5.81 -0.13", "Ti 4.15 0.82 -0.13", "Ti -0.83 -6.63 -0.13", "Ti -4.14 -0.84 -0.13", "Ti -3.31 -4.98 -0.13", "Ti 4.97 -3.32 -0.13", "Ti -2.48 1.65 -0.13"]}}, "as_the_other_functionals_relaxed_it": {"rev-vdW-DF2": {"lattice_longer_by_percent": 0.1, "bond_from_its_Cl_to_Ti_ang": 2.52}, "vdW-DF2": {"lattice_longer_by_percent": 2.5, "bond_from_its_Cl_to_Ti_ang": 2.59}}, "orbital_levels_from_the_vacuum_eV": {"about": "An empty level within 1.2 eV of the vacuum is left out.", "r²SCAN+rVV10": {"free_adsorbate": {"highest_filled": -8.68, "lowest_empty": -3.93}}}, "runs_below": "They are those on the slab with its adsorbate, and any that ran out of memory. The references' had like inputs, and are left out with their warnings. The first steps were stopped after six on purpose, which the DFT code can call a failure.", "run_times": ["relaxations with a learned potential, and not DFT (109 atoms): 20 s on one shared H100.", "search for poses with the learned potential PET-MAD-S 1.6.0 and D3 (109 atoms): 561 s on 16 vCPUs (AMD EPYC).", "r²SCAN+rVV10 first steps from several poses in the DFT code (109 atoms): 643 s on 8 vCPUs (AMD EPYC).", "r²SCAN+rVV10 forces at displaced structures, for vibrations, in the DFT code (109 atoms): 3,811 s on 8 vCPUs (AMD EPYC).", "r²SCAN+rVV10 single point, 2 runs (109 atoms): 291 to 611 s each on 16 vCPUs (AMD EPYC, Intel Xeon).", "run in the DFT code that needed more memory: 362 s on 8 vCPUs (AMD EPYC).", "rev-vdW-DF2 relaxation (109 atoms): 183 s on 8 vCPUs (Intel Xeon).", "rev-vdW-DF2 single point (109 atoms): 54 s on 16 vCPUs (AMD EPYC).", "vdW-DF2 relaxation (109 atoms): 154 s on 8 vCPUs (AMD EPYC).", "vdW-DF2 single point (109 atoms): 65 s on 16 vCPUs (AMD EPYC)."]}